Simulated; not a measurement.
{"material": "amorphous C₇₁H₂₉ at 2.813 g/cm³", "family": "covalent amorphous films", "design": {"base": "C", "second": "H", "second_percent": 29, "third": null, "third_percent": 0, "fourth": null, "fourth_percent": 0, "packing": 100}, "nominal_atomic_percent": {"C": 71.0, "H": 29.0}, "method": "One cell of this glass, which learned potentials quenched from the melt and DFT then relaxed. One cell's values scatter about the glass's. Springs hindered gas molecules from forming while it was hot, and where there is Si they also hinder any O from bonding to C or H. The density is an input. So fast a quench leaves far more dangling bonds than a real film has, and the composition may really crystallise or unmix. VASP then calculated the cells in r²SCAN+rVV10 at one k-point, without spin. A cell counts as relaxed if no force is over 0.15 eV/Å. A learned potential proposes how the ions follow a strain or a field, and directions in which it slides are pinned. That can leave one cell's modulus a fifth too high. The moduli are Voigt's averages, an upper bound. Neighbours are counted within 0.4 Å of the sum of their covalent radii but not across four-membered rings, and their means are over the atoms other than hydrogen. The mean bond length averages each kind of bond's median, and leaves out bonds to hydrogen. The formation energy is from the elements' crystals and molecules, whose runs had their own cutoff and k-meshes, with no correction. The electrons' responses are plain r²SCAN's. The spectrum is of independent electrons on a finer mesh, with the empty bands raised by HSE06's shift. The index is at 633 nm, from ε∞ in a finite field, with that spectrum's dispersion. A defect's absorption can pull a cell's index below √ε∞.", "check_against_measurements": {"summary": "Against measurements on deposited films, at their measured densities, this method's mean error, and its root-mean-square error in a change, were: Young's modulus 15% high and 31% (9 cases, and 4 with no value); index 31% high and 76% (10 cases, and 7 with no value); dielectric constant κ 4% low and 23% (13 cases, and 1 with no value). Over amorphous materials of all sorts, they were 1% high and 2% for 50 bond lengths, and 1% high and 13% for 53 coordination numbers. The index did no better than predicting no change. No formation energy or thermal conductivity was compared.", "properties": {"Young's modulus": {"bar": "missed, with an error in a change of 31%, against a bar of 22% and 143% for predicting no change", "least_change_taken_as_resolved": "37%"}, "dielectric constant κ": {"bar": "missed, with an error in a change of 23%, against a bar of 15% and 40% for predicting no change", "least_change_taken_as_resolved": "27%"}, "mean bond length": {"bar": "missed, with an error in a change of 2.7% among films, against a bar of 2% and 22% for predicting no change", "least_change_taken_as_resolved": "4%"}, "mean coordination number": {"bar": "missed, with an error in a change of 13% (15% among films), against a bar of 10% and 69% for predicting no change", "least_change_taken_as_resolved": "17%"}}, "failed": {"refractive index": "an error in a change of 76%, against a bar of 3.5% and 18% for predicting no change"}}, "atoms_in_the_cell": {"C": 89, "H": 36}, "density_g_per_cm3": 2.813, "youngs_modulus_gpa": 535.272, "mean_coordination": 3.708, "mean_bond_length_angstrom": 1.493, "formation_energy_ev_per_atom": 0.358, "pressure_gpa": 33.07, "bulk_modulus_gpa": 317.467, "shear_modulus_gpa": 219.556, "hse06_gap_between_levels_at_gamma_ev": 0.411, "failures": ["It gave no response to a field. Its ε∞ was very uneven or far too large, as a level in the gap can make it, and is left out."], "structure_from_the_learned_potential": {"cubic_cell_side_angstrom": 8.673, "positions_angstrom": {"C": [[6.646, 0.58, 6.346], [2.256, 1.689, 3.589], [5.676, 4.637, 0.071], [0.974, 2.066, 3.48], [5.137, 4.619, 4.43], [4.492, 7.183, 3.767], [6.831, 7.837, 3.71], [4.308, 5.499, 5.538], [4.591, 2.29, 3.924], [4.08, 2.214, 1.495], [4.839, 2.924, 2.58], [6.696, 3.212, 6.72], [0.787, 1.115, 0.955], [7.388, 1.491, 4.113], [3.451, 7.299, 0.862], [2.794, 5.988, 0.862], [2.687, 0.291, 3.467], [2.286, 6.46, 4.546], [7.352, 0.409, 7.631], [0.795, 1.294, 8.114], [4.588, 2.264, 0.072], [8.174, 1.17, 1.738], [0.413, 8.43, 3.523], [3.726, 6.821, 4.949], [3.154, 0.42, 7.994], [4.263, 4.321, 3.14], [3.79, 3.34, 8.151], [4.801, 7.488, 0.754], [8.572, 1.134, 3.225], [0.696, 4.985, 0.244], [7.846, 2.468, 6.495], [1.659, 8.15, 2.765], [6.602, 8.078, 8.252], [6.279, 5.494, 4.097], [8.064, 7.421, 3.349], [4.276, 4.592, 8.241], [7.8, 3.163, 0.172], [3.266, 5.603, 8.221], [2.854, 4.101, 3.696], [2.306, 5.634, 7.135], [2.285, 4.973, 4.797], [4.134, 8.573, 3.292], [2.217, 1.508, 7.654], [6.737, 3.869, 8.035], [6.893, 2.862, 3.867], [6.384, 3.027, 2.411], [0.668, 8.193, 4.984], [3.147, 2.646, 4.221], [8.435, 6.085, 3.186], [1.425, 7.206, 5.441], [5.905, 6.898, 4.192], [8.103, 6.677, 7.154], [0.604, 7.485, 7.718], [0.285, 0.568, 5.881], [2.744, 8.399, 0.562], [3.031, 8.002, 6.988], [7.555, 5.158, 3.738], [2.399, 2.926, 8.062], [6.969, 6.801, 8.077], [0.067, 2.572, 7.681], [1.292, 6.03, 1.042], [0.687, 7.335, 0.587], [1.463, 8.473, 1.238], [8.007, 3.812, 3.865], [4.613, 0.937, 7.999], [5.258, 1.242, 6.533], [5.469, 2.735, 6.12], [0.151, 0.207, 7.366], [2.03, 6.732, 3.118], [6.348, 0.544, 3.656], [1.839, 7.107, 6.881], [4.922, 0.807, 4.15], [5.339, 8.489, 0.014], [7.716, 1.333, 5.585], [6.447, 5.869, 0.368], [7.143, 4.64, 6.848], [0.992, 4.861, 7.482], [5.771, 6.649, 1.388], [4.574, 0.448, 5.535], [3.036, 4.901, 6.015], [8.54, 4.171, 0.851], [5.565, 3.122, 4.689], [1.249, 3.45, 7.259], [8.456, 5.306, 6.69], [1.086, 5.737, 2.574], [7.175, 2.234, 1.306], [3.843, 7.989, 5.881], [1.604, 4.266, 2.819], [0.574, 3.427, 3.48]], "H": [[3.062, 2.561, 1.54], [6.417, 1.604, 0.874], [1.281, 4.614, 4.938], [3.186, 5.253, 1.532], [4.29, 6.496, 2.995], [2.951, 6.529, 2.652], [1.375, 3.239, 6.198], [2.549, 0.03, 4.523], [8.322, 4.297, 1.877], [3.155, 3.888, 6.319], [1.416, 1.892, 1.364], [0.027, 5.366, 5.638], [3.996, 1.178, 1.744], [7.666, 0.228, 1.544], [5.442, 5.963, 2.125], [6.519, 8.273, 5.915], [2.027, 3.06, 0.401], [2.971, 2.582, 5.296], [6.373, 5.325, 6.547], [1.061, 1.313, 5.728], [4.961, 5.767, 6.354], [4.636, 3.292, 6.492], [7.326, 5.475, 0.874], [5.889, 7.073, 5.29], [6.211, 0.761, 2.594], [5.56, 4.199, 1.044], [4.353, 5.068, 2.394], [5.594, 2.584, 0.053], [4.496, 8.639, 2.289], [7.804, 7.184, 6.239], [6.57, 4.07, 2.213], [7.2, 1.302, 8.187], [1.782, 3.809, 1.855], [2.279, 1.544, 6.572], [6.49, 7.297, 1.869], [8.344, 7.342, 0.958]]}}, "structure_relaxed_by_dft": {"cubic_cell_side_angstrom": 8.673, "positions_angstrom": {"C": [[6.641, 0.591, 6.352], [2.245, 1.698, 3.58], [5.672, 4.649, 0.057], [0.964, 2.076, 3.464], [5.126, 4.615, 4.43], [4.487, 7.184, 3.786], [6.829, 7.832, 3.729], [4.304, 5.473, 5.535], [4.586, 2.286, 3.922], [4.163, 2.154, 1.496], [4.834, 2.94, 2.575], [6.667, 3.21, 6.722], [0.757, 1.105, 0.944], [7.379, 1.502, 4.104], [3.452, 7.379, 0.94], [2.818, 6.06, 0.838], [2.673, 0.298, 3.467], [2.275, 6.457, 4.538], [7.354, 0.408, 7.632], [0.789, 1.28, 8.105], [4.577, 2.299, 0.062], [8.146, 1.167, 1.727], [0.395, 8.437, 3.517], [3.721, 6.806, 4.953], [3.176, 0.407, 8.031], [4.254, 4.321, 3.128], [3.757, 3.387, 8.186], [4.807, 7.539, 0.793], [8.559, 1.142, 3.211], [0.726, 4.982, 0.236], [7.827, 2.47, 6.492], [1.638, 8.159, 2.765], [6.61, 8.085, 8.275], [6.27, 5.501, 4.108], [8.053, 7.425, 3.334], [4.257, 4.629, 8.239], [7.795, 3.177, 0.164], [3.314, 5.744, 8.151], [2.847, 4.101, 3.679], [2.269, 5.632, 7.108], [2.268, 4.968, 4.78], [4.12, 8.577, 3.319], [2.226, 1.477, 7.65], [6.742, 3.888, 8.018], [6.876, 2.871, 3.864], [6.381, 3.04, 2.41], [0.662, 8.196, 4.98], [3.138, 2.649, 4.211], [8.428, 6.091, 3.159], [1.418, 7.209, 5.438], [5.897, 6.903, 4.223], [8.1, 6.675, 7.143], [0.604, 7.481, 7.71], [0.277, 0.568, 5.876], [2.762, 8.481, 0.659], [3.114, 7.87, 7.088], [7.545, 5.163, 3.711], [2.384, 2.905, 8.068], [6.944, 6.805, 8.044], [0.055, 2.57, 7.686], [1.313, 6.04, 1.026], [0.68, 7.335, 0.576], [1.436, 8.47, 1.242], [7.996, 3.823, 3.843], [4.613, 0.959, 8.008], [5.246, 1.235, 6.555], [5.44, 2.732, 6.125], [0.15, 0.197, 7.351], [2.019, 6.741, 3.115], [6.341, 0.541, 3.677], [1.825, 7.074, 6.867], [4.917, 0.799, 4.166], [5.37, 8.542, 0.085], [7.709, 1.338, 5.575], [6.428, 5.884, 0.365], [7.159, 4.64, 6.823], [1.002, 4.851, 7.473], [5.773, 6.658, 1.402], [4.558, 0.419, 5.567], [3.014, 4.895, 6.002], [8.559, 4.18, 0.839], [5.55, 3.124, 4.691], [1.234, 3.434, 7.265], [8.471, 5.308, 6.673], [1.097, 5.745, 2.551], [7.154, 2.243, 1.296], [3.853, 7.96, 5.912], [1.604, 4.27, 2.798], [0.566, 3.432, 3.461]], "H": [[3.09, 2.182, 1.616], [6.391, 1.616, 0.87], [1.264, 4.606, 4.919], [3.199, 5.284, 1.477], [4.306, 6.509, 2.996], [2.948, 6.569, 2.654], [1.363, 3.225, 6.201], [2.523, 0.035, 4.52], [8.337, 4.322, 1.863], [3.125, 3.884, 6.314], [1.374, 1.899, 1.349], [0.05, 5.383, 5.622], [4.447, 1.142, 1.707], [7.634, 0.219, 1.556], [5.424, 5.963, 2.121], [6.514, 8.276, 5.925], [2.027, 3.004, 0.417], [2.968, 2.58, 5.288], [6.393, 5.326, 6.517], [1.061, 1.308, 5.732], [4.959, 5.721, 6.36], [4.613, 3.292, 6.506], [7.319, 5.522, 0.867], [5.879, 7.112, 5.335], [6.189, 0.727, 2.609], [5.555, 4.191, 1.018], [4.335, 5.067, 2.374], [5.577, 2.623, 0.023], [4.485, 8.62, 2.321], [7.817, 7.177, 6.218], [6.579, 4.081, 2.198], [7.219, 1.296, 8.2], [1.785, 3.812, 1.836], [2.285, 1.499, 6.566], [6.515, 7.273, 1.882], [8.332, 7.316, 0.945]]}}, "run_times": ["melt and quenches on learned NEPs in LAMMPS, and an anneal on PET-MAD-S 1.6, 6 runs (124 to 125 atoms): 8,427 to 10,333 s each on 4 vCPUs (AMD EPYC).", "r²SCAN+rVV10 relaxation in VASP, 6 runs (124 to 125 atoms): 251 to 1,574 s each on 16 vCPUs (AMD EPYC, Intel Xeon).", "r²SCAN response to a field in VASP, with no result, 3 runs: 74 to 193 s each on 16 vCPUs (AMD EPYC).", "r²SCAN+rVV10 elastic constants in VASP, 6 runs (124 to 125 atoms): 395 to 2,418 s each on 16 vCPUs (AMD EPYC, Intel Xeon).", "HSE06 levels in VASP, 4 runs (124 to 125 atoms): 230 to 1,165 s each on 16 vCPUs (AMD EPYC, Intel Xeon).", "r²SCAN optical spectrum in VASP, 4 runs (124 to 125 atoms): 338 to 447 s each on 16 vCPUs (AMD EPYC).", "r²SCAN response to a field in VASP (125 atoms): 1,429 s on 16 vCPUs (AMD EPYC).", "r²SCAN+rVV10 force constants in VASP (125 atoms): 247 s on 16 vCPUs (Intel Xeon)."]}